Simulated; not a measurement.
{"material": "amorphous SiO₂/largely crystalline HfO₂ with an oxide layer of 75% Sr and 25% Ba", "family": "dipole layers between amorphous silica and largely crystalline hafnia", "design": {"dopant": "Ba", "codopant": "Sr", "share": 75}, "added_cations_1e14_per_cm2": {"Ba": 1.81, "Sr": 5.44}, "method": "Learned potentials made this structure. NEP89 quenched the two films, and PET-MAD relaxed them, and then, with every mass set to 25 u, melted the middle of the stack at 5000 K, held it at 3200 K for 4.5 ps, cooled it to 1400 K in 9 ps and then to 100 K, and relaxed it. r²SCAN at 500 eV (PAW, Γ point, dipole correction) then relaxed it for up to 12 steps, towards 0.12 eV/Å. Atoms tagged 0 stayed where the potentials put them, and those tagged 2 moved as one body. The undoped stacks' and crystalline oxides' values were calculated beforehand in the DFT code, with the same PAW files. A threshold shift is the vacuum step of a blank, which is the same stack with a layer of HfO₂, less this stack's.", "check_against_measurements": "This method missed its check: for six elements, differences between mean shifts were 0.32 V off, where 0.25 was allowed and predicting no change gives 0.44. That supports a large change's direction, and not its size. The other quantities are unchecked. No measured shift was compared for Ba. Measured with Sr alone, in other stacks: the most negative of five caps of unknown dose (Kirsch et al., Applied Physics Letters, 2008), whose shifts were 0.25 to 0.6 V in size (Sivasubramani et al., VLSI Symposium 2007).", "limits": "There is no silicon channel, gate metal or fixed charge, and the layer was put at the interface by hand. The potentials have no explicit long-range electrostatics. PET-MAD's energies favour large dipoles more than r²SCAN's do, so it probably exaggerates differences between layers. The slab's free faces can set its gap. The melt's height is fixed by an assumed volume for each oxide, which the added thickness mostly repeats.", "note": "This is one small glass. Its step scatters from glass to glass by 0.6 to 1.2 V, depending on the layer, so only the mean of many is a prediction. A state's shares are as the DFT code divides it among the atoms, and another division would give other shares.", "zero_of_the_shifts": "The blank only adds HfO₂ to HfO₂, which should shift nothing, yet its vacuum step lies 0.26 ± 0.05 V from that of the stack with no layer, for an unknown cause. So the zero of these shifts is unsure by about that much, and those from the blank were mostly more negative than the measured ones.", "threshold_shift_of_all_cells_V": {"mean": -1.08, "standard_error": 0.088, "cells": 127, "mean_from_the_stack_with_no_layer": -0.823}, "r2SCAN": {"vacuum_step_hafnia_less_silica_eV": -1.61, "slab_gap_eV": 3.232, "highest_filled_state_shares": {"O": 0.95, "Si": 0.04, "Hf": 0.0, "Sr": 0.01, "Ba": 0.0}, "lowest_empty_state_shares": {"O": 0.41, "Si": 0.0, "Hf": 0.57, "Sr": 0.02, "Ba": 0.0}, "threshold_shift_V": -0.212, "largest_force_left_eV_per_angstrom": 0.108, "dopants": {"Ba": {"effective_coordination_number": 6.79, "oxygen_bond_angstrom": 2.822, "share_of_its_oxygens_on_Si": 0.73, "share_of_its_oxygens_on_Hf": 0.47}, "Sr": {"effective_coordination_number": 4.8, "oxygen_bond_angstrom": 2.495, "share_of_its_oxygens_on_Si": 0.62, "share_of_its_oxygens_on_Hf": 0.5}}, "Si_O_Si_bridges": 41, "oxygens_on_one_Si": 14, "O_O_bonds": 0}, "structure_from_the_learned_potentials": {"cell_angstrom": [10.5, 10.5, 29.0], "elements": "O O Si O O O O O O Si Si Si Si O O Si O Si O O O Si Si O O Si O O Si O O O O Si O Si Si O O Si O O O O O O O O Si O O O Si O O O O Si Si Si Si O Si Si O O O O O Si O O Hf O O Hf O Hf Hf O O O Hf Hf O O Hf O Hf O Hf O O O Hf O Hf O O O O O Hf O O O O O O O O O O O O O O O O Hf O O Hf Hf O O O Hf O O Hf Hf O O O Hf O O Hf Hf O Hf Hf Hf Sr Sr Sr O O Sr O O Ba Ba O O O Sr O Sr", "tags": "1100100101001000111011101110101010011110011010010110010101100001001110102121212121212111222222121111122122221112111121111112112222112222122121221111111111111111", "positions_angstrom": [[6.826, 8.185, 14.47], [4.285, 8.599, 9.768], [0.344, 5.976, 6.059], [9.718, 9.804, 5.248], [4.554, 1.943, 9.875], [4.152, 6.838, 7.746], [7.251, 0.693, 5.132], [4.487, 5.885, 12.661], [0.529, 8.757, 7.367], [0.438, 0.71, 15.14], [0.458, 9.596, 8.739], [3.5, 6.407, 6.319], [5.453, 4.942, 11.828], [6.832, 5.11, 6.609], [0.654, 3.058, 7.791], [5.507, 4.121, 6.478], [7.118, 10.369, 9.594], [8.144, 9.354, 10.379], [7.826, 5.564, 8.962], [6.113, 8.684, 7.752], [7.277, 5.923, 15.73], [5.483, 3.233, 9.522], [7.803, 6.45, 10.28], [4.323, 5.068, 5.862], [8.256, 6.043, 13.388], [9.331, 5.423, 12.321], [5.831, 3.6, 12.703], [5.189, 3.599, 7.986], [0.558, 2.113, 9.106], [5.562, 2.706, 5.606], [6.654, 5.945, 11.314], [8.28, 10.356, 7.336], [8.044, 1.481, 11.738], [6.818, 10.139, 8.019], [4.544, 0.043, 5.216], [3.24, 1.747, 10.79], [4.764, 2.505, 13.382], [5.399, 1.113, 13.756], [9.648, 9.388, 9.717], [5.759, 1.071, 5.769], [3.595, 9.379, 7.366], [2.842, 8.303, 11.981], [7.052, 3.075, 9.883], [9.48, 6.137, 6.989], [1.713, 4.381, 15.386], [8.721, 3.647, 7.34], [3.735, 7.748, 5.357], [1.638, 8.993, 9.672], [0.486, 8.895, 5.732], [9.241, 6.453, 11.028], [7.42, 7.947, 9.905], [1.92, 6.02, 6.537], [4.563, 8.34, 8.17], [9.687, 2.419, 9.872], [1.916, 9.595, 5.288], [4.811, 4.419, 10.425], [0.292, 7.362, 5.163], [2.942, 9.104, 10.62], [8.37, 2.697, 10.838], [8.717, 0.44, 5.864], [3.476, 9.358, 5.738], [0.119, 4.393, 5.581], [10.071, 3.192, 6.575], [7.897, 6.982, 14.663], [9.642, 1.796, 5.862], [0.574, 0.648, 8.363], [3.101, 0.17, 11.014], [1.854, 2.305, 10.102], [8.813, 4.01, 11.748], [8.234, 5.179, 7.476], [8.148, 9.236, 11.964], [5.866, 0.78, 7.365], [6.653, 5.871, 22.341], [8.397, 1.656, 18.915], [4.904, 6.985, 22.05], [8.504, 6.689, 19.5], [6.651, 4.498, 23.813], [4.961, 4.756, 19.763], [1.405, 3.208, 23.441], [6.85, 8.44, 19.444], [3.155, 4.499, 23.812], [6.421, 0.442, 20.237], [8.404, 8.458, 23.437], [2.634, 2.923, 16.183], [1.406, 9.713, 21.854], [1.07, 7.823, 18.034], [8.322, 3.464, 19.822], [10.06, 5.713, 20.261], [3.152, 5.871, 22.339], [3.153, 9.748, 23.813], [10.154, 0.625, 22.337], [10.154, 4.501, 23.814], [3.154, 2.058, 23.868], [6.654, 7.308, 23.866], [1.081, 9.152, 19.767], [1.405, 4.462, 21.857], [10.046, 8.566, 16.924], [8.319, 4.709, 18.387], [10.214, 0.562, 13.746], [4.983, 10.272, 18.14], [3.13, 5.702, 20.192], [8.402, 4.463, 21.858], [8.404, 3.207, 23.441], [9.668, 8.414, 19.85], [10.154, 2.06, 23.865], [3.153, 7.307, 23.864], [4.904, 1.736, 22.051], [10.154, 7.31, 23.865], [0.727, 9.638, 15.62], [3.12, 8.329, 19.628], [8.73, 7.202, 17.632], [8.402, 9.712, 21.853], [10.117, 1.588, 16.271], [10.203, 0.325, 20.215], [1.236, 10.387, 18.255], [3.517, 0.449, 20.214], [8.403, 6.987, 22.05], [4.772, 5.637, 17.99], [6.723, 5.753, 20.26], [4.754, 1.67, 19.109], [8.962, 10.004, 17.716], [3.514, 3.207, 19.745], [10.416, 1.438, 18.305], [6.653, 0.622, 22.34], [6.181, 3.145, 19.421], [4.336, 2.337, 17.262], [10.153, 9.751, 23.807], [1.405, 8.458, 23.437], [4.903, 9.709, 21.856], [1.405, 1.739, 22.05], [8.256, 10.076, 19.627], [1.631, 4.056, 19.615], [4.905, 4.46, 21.855], [6.654, 2.058, 23.867], [6.654, 9.749, 23.812], [4.904, 8.455, 23.439], [3.744, 7.801, 16.776], [8.403, 1.738, 22.049], [3.153, 0.622, 22.341], [2.908, 6.792, 18.21], [1.403, 6.988, 22.048], [4.928, 9.291, 19.845], [10.153, 5.873, 22.341], [4.905, 3.207, 23.439], [5.428, 8.084, 12.378], [6.156, 7.782, 16.939], [3.074, 10.036, 16.586], [10.338, 3.052, 19.719], [1.665, 5.218, 18.047], [2.416, 4.73, 13.143], [9.357, 7.647, 15.153], [1.56, 2.632, 17.947], [0.213, 8.592, 12.771], [10.004, 5.027, 16.337], [0.265, 5.573, 12.96], [4.144, 3.317, 14.678], [1.982, 1.329, 15.2], [5.966, 4.069, 16.397], [3.47, 2.472, 12.258], [7.742, 0.404, 13.661]]}, "structure_after_r2SCAN": {"cell_angstrom": [10.5, 10.5, 29.0], "elements": "O O Si O O O O O O Si Si Si Si O O Si O Si O O O Si Si O O Si O O Si O O O O Si O Si Si O O Si O O O O O O O O Si O O O Si O O O O Si Si Si Si O Si Si O O O O O Si O O Hf O O Hf O Hf Hf O O O Hf Hf O O Hf O Hf O Hf O O O Hf O Hf O O O O O Hf O O O O O O O O O O O O O O O O Hf O O Hf Hf O O O Hf O O Hf Hf O O O Hf O O Hf Hf O Hf Hf Hf Sr Sr Sr O O Sr O O Ba Ba O O O Sr O Sr", "tags": "1100100101001000111011101110101010011110011010010110010101100001001110102121212121212111222222121111122122221112111121111112112222112222122121221111111111111111", "positions_angstrom": [[6.885, 7.925, 14.437], [4.29, 8.582, 9.765], [0.344, 5.976, 6.059], [9.718, 9.804, 5.248], [4.593, 1.92, 9.851], [4.152, 6.838, 7.746], [7.251, 0.693, 5.132], [4.583, 5.849, 12.704], [0.529, 8.757, 7.367], [0.408, 0.453, 15.101], [0.458, 9.596, 8.739], [3.5, 6.407, 6.319], [5.531, 4.905, 11.851], [6.832, 5.11, 6.609], [0.654, 3.058, 7.791], [5.507, 4.121, 6.478], [7.111, 10.344, 9.595], [8.141, 9.322, 10.359], [7.833, 5.507, 8.974], [6.113, 8.684, 7.752], [7.268, 5.621, 15.641], [5.518, 3.213, 9.509], [7.833, 6.424, 10.268], [4.323, 5.068, 5.862], [8.358, 5.78, 13.357], [9.429, 5.308, 12.227], [5.89, 3.547, 12.71], [5.189, 3.599, 7.986], [0.595, 2.101, 9.092], [5.562, 2.706, 5.606], [6.714, 5.93, 11.332], [8.28, 10.356, 7.336], [8.084, 1.404, 11.702], [6.818, 10.139, 8.019], [4.544, 0.043, 5.216], [3.278, 1.72, 10.758], [4.825, 2.415, 13.328], [5.467, 1.011, 13.643], [9.655, 9.386, 9.722], [5.759, 1.071, 5.769], [3.595, 9.379, 7.366], [2.864, 8.275, 11.973], [7.086, 3.005, 9.839], [9.48, 6.137, 6.989], [1.713, 4.122, 15.332], [8.721, 3.647, 7.34], [3.735, 7.748, 5.357], [1.636, 8.993, 9.684], [0.486, 8.895, 5.732], [9.277, 6.419, 11.004], [7.469, 7.907, 9.831], [1.92, 6.02, 6.537], [4.563, 8.34, 8.17], [9.709, 2.337, 9.832], [1.916, 9.595, 5.288], [4.889, 4.398, 10.443], [0.292, 7.362, 5.163], [2.954, 9.089, 10.621], [8.399, 2.609, 10.781], [8.717, 0.44, 5.864], [3.476, 9.358, 5.738], [0.119, 4.393, 5.581], [10.071, 3.192, 6.575], [7.928, 6.695, 14.614], [9.642, 1.796, 5.862], [0.574, 0.648, 8.363], [3.139, 0.149, 10.996], [1.899, 2.292, 10.073], [8.888, 3.924, 11.641], [8.234, 5.179, 7.476], [8.103, 9.134, 11.938], [5.866, 0.78, 7.365], [6.627, 5.507, 22.275], [8.363, 1.321, 18.856], [4.878, 6.62, 21.984], [8.482, 6.355, 19.435], [6.626, 4.134, 23.747], [4.913, 4.417, 19.702], [1.38, 2.843, 23.375], [6.84, 8.103, 19.362], [3.129, 4.134, 23.746], [6.39, 0.093, 20.171], [8.379, 8.094, 23.371], [2.641, 2.65, 16.103], [1.381, 9.349, 21.788], [1.101, 7.599, 17.938], [8.274, 3.117, 19.764], [10.039, 5.366, 20.19], [3.127, 5.507, 22.273], [3.128, 9.384, 23.747], [10.128, 0.26, 22.271], [10.128, 4.137, 23.748], [3.128, 1.693, 23.802], [6.628, 6.943, 23.8], [1.079, 8.867, 19.687], [1.38, 4.098, 21.791], [10.014, 8.224, 16.861], [8.284, 4.344, 18.311], [10.242, 0.342, 13.678], [4.947, 9.94, 18.064], [3.101, 5.373, 20.127], [8.376, 4.098, 21.792], [8.379, 2.843, 23.375], [9.668, 8.082, 19.75], [10.128, 1.695, 23.799], [3.127, 6.943, 23.798], [4.878, 1.372, 21.985], [10.128, 6.946, 23.799], [0.657, 9.391, 15.607], [3.129, 8.003, 19.54], [8.705, 6.853, 17.575], [8.377, 9.348, 21.787], [10.046, 1.327, 16.205], [10.171, -0.007, 20.153], [1.285, 10.18, 18.248], [3.5, 0.1, 20.161], [8.378, 6.623, 21.984], [4.758, 5.319, 17.938], [6.697, 5.393, 20.197], [4.703, 1.34, 19.041], [8.959, 9.683, 17.649], [3.452, 2.885, 19.646], [10.396, 1.148, 18.243], [6.628, 0.258, 22.275], [6.133, 2.8, 19.363], [4.307, 2.025, 17.204], [10.128, 9.386, 23.741], [1.379, 8.093, 23.371], [4.878, 9.345, 21.79], [1.38, 1.375, 21.984], [8.243, 9.748, 19.547], [1.561, 3.772, 19.532], [4.879, 4.096, 21.789], [6.629, 1.693, 23.801], [6.629, 9.384, 23.746], [4.879, 8.091, 23.374], [3.705, 7.436, 16.65], [8.378, 1.374, 21.984], [3.128, 0.258, 22.275], [2.889, 6.48, 18.134], [1.378, 6.623, 21.983], [4.929, 8.962, 19.771], [10.127, 5.509, 22.275], [4.879, 2.842, 23.373], [5.47, 8.054, 12.348], [6.116, 7.468, 16.837], [3.008, 9.674, 16.537], [10.3, 2.719, 19.686], [1.584, 4.98, 17.996], [2.522, 4.701, 13.175], [9.393, 7.317, 15.119], [1.471, 2.422, 17.829], [0.216, 8.407, 12.657], [9.96, 4.629, 16.246], [0.386, 5.493, 12.796], [4.187, 3.136, 14.668], [1.962, 1.047, 15.182], [6.013, 3.754, 16.402], [3.524, 2.438, 12.227], [7.797, 0.3, 13.613]]}, "run_times": ["melt and quench of 2 cells with the learned potential PET-MAD, 64 runs (160 atoms): 2,636 to 7,212 s each on 4 vCPUs (AMD EPYC, Intel Xeon).", "r²SCAN relaxation, 127 runs (160 atoms): 93 to 1,221 s each on 16 vCPUs (AMD EPYC, Intel Xeon).", "HSE06 single point, 4 runs (160 atoms): 686 to 1,504 s each on 16 vCPUs (AMD EPYC, Intel Xeon)."]}